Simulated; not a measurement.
{"material": "amorphous Zn₇₈Ga₁₂Al₁₀ oxide", "nominal_atomic_percent": {"Al": 4.74, "Ga": 5.69, "O": 52.61, "Zn": 36.97}, "how_its_cells_were_made": "The learned potential PET-MAD-S 1.6 cooled 6 melts of about 97 atoms (starting temperature 2300 to 2700 K) at 51 to 59 K/ps, with its pressure corrected to DFT's, to 45% of their starting temperature, and then to 300 K in a few ps. VASP, in r²SCAN+rVV10 without spin, then relaxed each glass's atoms and volume at 0 K. Springs kept the hot anions from pairing. So fast a quench leaves more disorder than a real glass has, and the composition may really crystallise or unmix.", "cell": "Number 5 of 6. One cell's values scatter about the glass's.", "atoms_in_the_cell": {"Al": 5, "Ga": 5, "O": 51, "Zn": 36}, "structure": {"method": "A learned potential's quench, last relaxed in r²SCAN+rVV10 by our DFT code.", "cubic_cell_side_angstrom": 10.556, "positions_angstrom": {"Al": [[9.18, 5.25, 4.04], [7.05, 2.94, 9.18], [0.21, 3.31, 2.29], [0.65, 9.45, 7.26], [1.24, 5.95, 3.73]], "Ga": [[6.19, 7.64, 5.68], [4.62, 7.74, 8.3], [4.02, 1.88, 5.09], [9.78, 10.53, 2.61], [6.89, 1.12, 3.24]], "O": [[0.85, 9.7, 3.09], [7.31, 2.2, 1.8], [8.43, 0.46, 4.06], [3.44, 6.55, 7.62], [2.15, 1.99, 5.06], [10.45, 1.79, 3.13], [8.77, 5.47, 7.83], [9.18, 6.67, 10.38], [1.66, 3.51, 1.41], [6.71, 4.2, 10.34], [7.83, 9.26, 9.97], [0.93, 5.34, 9.78], [7.94, 8.1, 5.91], [1.85, 4.81, 6.74], [2.84, 5.42, 3.12], [8.89, 8.87, 2.34], [8.26, 3.97, 4.84], [9.44, 3.83, 1.21], [5.99, 6.6, 8.88], [2.37, 9.56, 7.46], [4.52, 1.29, 6.86], [6.88, 3.38, 7.47], [10.08, 6.54, 4.82], [5.85, 4.74, 2.82], [5.93, 5.81, 5.94], [8.26, 5.89, 2.72], [6.0, 1.88, 4.62], [1.98, 7.29, 4.73], [0.77, 6.75, 2.17], [6.0, 10.46, 2.15], [3.43, 8.43, 2.15], [10.54, 9.82, 5.67], [10.02, 2.48, 6.43], [4.32, 8.92, 9.64], [8.81, 2.69, 9.29], [4.1, 3.96, 8.51], [5.32, 8.75, 6.89], [2.93, 1.11, 9.8], [3.69, 0.01, 4.54], [0.2, 4.45, 3.66], [9.85, 0.49, 0.85], [4.3, 3.74, 5.04], [6.29, 7.51, 1.08], [7.74, 0.48, 7.19], [6.07, 1.49, 9.54], [0.31, 7.7, 7.55], [4.17, 2.27, 1.96], [10.37, 10.4, 8.42], [3.59, 5.98, 0.13], [5.43, 7.85, 4.0], [1.08, 8.77, 10.36]], "Zn": [[8.52, 9.91, 5.76], [3.89, 9.98, 6.42], [7.25, 9.2, 1.36], [2.56, 9.82, 9.45], [4.39, 7.7, 0.62], [1.98, 5.43, 1.03], [0.23, 8.35, 4.42], [9.28, 6.94, 6.68], [0.36, 7.17, 9.48], [4.57, 9.63, 3.14], [1.64, 0.37, 4.31], [6.79, 5.41, 7.62], [9.6, 4.74, 9.93], [3.65, 7.11, 3.64], [9.44, 1.38, 7.95], [1.58, 8.54, 1.65], [8.79, 3.88, 6.82], [5.57, 1.57, 0.89], [2.68, 2.13, 0.74], [6.4, 6.61, 2.76], [4.03, 3.95, 2.89], [9.33, 2.16, 4.65], [2.47, 5.03, 8.75], [1.22, 3.26, 6.01], [9.43, 7.11, 1.71], [7.4, 4.23, 1.68], [6.85, 10.36, 8.8], [8.9, 2.05, 0.6], [6.42, 1.69, 6.52], [1.81, 6.79, 6.61], [5.04, 5.04, 9.98], [7.42, 7.27, 9.99], [4.07, 2.02, 8.59], [6.22, 4.18, 4.68], [9.81, 9.67, 10.11], [3.99, 4.84, 6.6]]}}, "density": {"method": "The volume that VASP's r²SCAN+rVV10 gave after the learned potential's quench.", "known_error": "It was 4% from the measured density (root mean square) in 45 oxide glasses and dense films.", "g_per_cm3": 5.16}, "thermal_conductivity": {"method": "Calculated by the harmonic theory of Allen and Feldman, in r²SCAN+rVV10 without spin, by our plane-wave PAW DFT code. That relaxed the cell's atoms again at its volume, to 0.003 eV/Å, and found its force constants by perturbation theory, at 500 eV and Γ. They were interpolated to 4×4×4 wavevectors, with the long-ranged forces of the Born charges. A mode's diffusivity sums its couplings to the others by the heat flux, and we gave that sum's delta function a Gaussian's standard deviation of 1 meV, which is four spacings of the lower half of the modes. The modes have Bose–Einstein statistics, and the structure is frozen at every temperature. Anharmonicity, the long free paths of sound waves, any electrons' heat and a film's interfaces are left out.", "known_error": "It usually reads low, and it failed its check on films. For about 55 bulk oxide glasses at room temperature, it gave a median 0.8 of the measured value, and 0.65 to 1.1 for eight in ten. About a quarter of those were measured as diffusivities, which we multiplied by our own heat capacities. For 19 oxide and nitride films the median was 0.8 too, but that range was 0.5 to 1.6, and it predicted the changes between one laboratory's films no better than assuming none. In–Zn and In–Ga–Zn oxides read 0.45 to 0.75, and no oxide of Hf or Zr could be checked. Other temperatures are nearly unchecked, and the cold values can be much lower still, as Si₃N₄'s was at 100 K.", "cautions": ["Some of these results are doubtful; see the notes after them."], "at_300_k_w_per_m_k": 0.74, "along_x_y_and_z_at_300_k_w_per_m_k": [0.774, 0.734, 0.713], "by_temperature_w_per_m_k": {"100 K": 0.453, "150 K": 0.573, "200 K": 0.651, "250 K": 0.704, "300 K": 0.74, "400 K": 0.784, "500 K": 0.808, "600 K": 0.823}, "notes_on_the_results": {"cautions": ["In this cell, the Bragg reflections are near or over our limit for a glass, so there may be some crystalline order."]}}, "dielectric_response": {"method": "Perturbation theory in r²SCAN+rVV10 by our DFT code, on a shifted 2×2×2 mesh, with the ions' part from the harmonic modes at Γ. One soft mode can dominate that part in a cell.", "known_error": "These weren't themselves checked against measurements. In 356 oxide cells both constants were a median 2% above those of a method in VASP, whose static constant erred by about 25% against measured oxides. That one was 1.6 to 1.8 times too high for five of nine films with much La or Zr, and only 0.4 to 0.6 of the four highest measured constants, those of Nb₂O₅, SrTa₂O₆, LaLuO₃ and a bismuth borate.", "electronic_dielectric_constant": 3.83, "static_dielectric_constant": 11.6, "mean_born_charges_e": {"Al": 2.64, "Ga": 2.81, "O": -1.99, "Zn": 2.07}}, "run_times": ["r²SCAN+rVV10 relaxation, perturbation theory with a field and Allen–Feldman sums in our DFT code (97 atoms): 542 s on 16 vCPUs (AMD EPYC)."]}